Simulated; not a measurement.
{"formula": "SrAuAl2", "space_group": "Cmcm", "property": "Mössbauer parameters", "of": {"nucleus": "197Au"}, "method": {"name": "r²SCAN", "program": "dft", "known_error": "Those of linear gold(I) were 11 to 38% too small, and those of square-planar gold(III) up to 1.9 mm/s off, most of all where the measured one is near zero."}, "notes": ["Spin–orbit coupling is left out, which can move the gradients at and beside Au. In our tests it moved some heavy elements' by next to nothing, and Bi's in Bi₂Se₃ by over half.", "The line was fitted to shifts from −1.47 to +2.45 mm/s, so one outside that range may be further off."], "caution": "The crystal's structure or ground state is in some doubt; see the notes after the results.", "values": {"sites": {"Au": {"isomer_shift_mm_per_s": null, "quadrupole_splitting_mm_per_s": 2.16, "Vzz_1e21_V_per_m2": 18.6, "asymmetry": 0.78, "Vzz_axis": "towards a neighbouring Al"}}}, "structure": {"cell": {"a": 4.535, "b": 16.813, "c": 9.486}, "sites": [["Sr", "4a", 0, 0, 0], ["Sr", "4c", 0, 0.1971, 0.25], ["Au", "8f", 0, 0.3514, 0.513], ["Al", "4c", 0, 0.398, 0.25], ["Al", "4c", 0, 0.5619, 0.25], ["Al", "8f", 0, 0.1923, 0.6047]], "relaxed_in": "r²SCAN", "starting_structure": "a calculated one from the Alexandria database"}, "ground_state": {"method": "r²SCAN", "program": "dft", "energy_above_hull_meV_per_atom": 66, "magnetic_order": "none"}, "notes_on_the_results": {"notes": ["The parameters are for atoms at rest. Velocities are for the γ ray of 77.3 keV. The splitting has the sign of eQVzz, for the ground level's tabulated quadrupole moment Q of +547 mb (Stone, IAEA, INDC(NDS)-0833, 2021).", "At Au the isomer shift comes out as +4.89 mm/s.", "By Löwdin's projections in the DFT code, Au's d orbitals hold 9.56 electrons, and dxy + dx²−y² − (dxz + dyz)/2 − dz² is −0.04, with z along the axis of Vzz. These counts move charge from anions to cations, so they compare only between sites with like neighbours, and to about 0.03 electron. A positive imbalance makes Vzz more positive, but uneven p orbitals, which aren't counted, often outweigh it.", "The isomer shift is against a source in Pt, from the density at the nucleus by a straight line that is fitted to the measured shifts of 12 sites. It misses those by nearly a fifth of their range, so the shift isn't given as a value.", "The remaining notes are on the crystal's structure and ground state.", "Another structure of this formula, one from Alexandria in space group Cmcm too but with its atoms arranged differently, lies 51 meV per atom below the crystal."]}, "run_times": {"this_property": ["r²SCAN single point with electric field gradients (16 atoms, 540 k-points): 2.8 min on 4 vCPUs (Intel Xeon).", "r²SCAN single point with electric field gradients on a coarser k-mesh as a check (16 atoms, 270 k-points): 66 s on 4 vCPUs (Intel Xeon).", "r²SCAN single point (16 atoms, 270 k-points): 20 s on 16 vCPUs (AMD EPYC).", "Together these used 21 vCPU-minutes."]}}